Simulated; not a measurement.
{"formula": "Sr3Ti2O7", "space_group": "I4/mmm", "property": "relaxed structure and ground state", "method": {"name": "HSEsol", "program": "dft", "in_general": "The crystal is relaxed with density functional theory in a plane-wave PAW code, using HSEsol, a hybrid of PBEsol with a quarter of exact exchange at short range, with spin. DFT starts from a learned potential's guess (PET-MAD or PET-OMat) where that lies near the starting structure, and from the starting structure too where the guess goes far. A few collinear magnetic orders are tried wherever a moment survives, and the relaxation keeps the starting symmetry unless such an order lowers it. All this is at 0 K, for perfectly ordered crystals, without zero-point energy, spin–orbit coupling, a Hubbard U or long-range dispersion forces. Here r²SCAN relaxes each crystal first and searches its magnetic orders. HSEsol then relaxes it again on a coarser k-mesh, and its energy is corrected to the usual mesh by the change that r²SCAN shows between the two. In HSE06, where we tested it, that leaves an error of about 2 meV per atom in an insulator, and up to 20 in a metal. Where both functionals give a crystal no moments and a gap of over 0.15 eV, and r²SCAN shows that the coarser mesh displaces its structure, that is corrected in the same way.", "caveats": ["HSEsol keeps HSE06's screening length, which HSE06's authors chose partly by its agreement with 13 solids' measured band gaps, and this crystal may have been among them."]}, "values": {"volume_Å3_per_atom": 12.49, "density_g_per_cm3": 5.21, "formation_energy_eV_per_atom": -3.326, "band_gap_eV": 3.46, "least_direct_gap_eV": 3.74, "magnetic_order": "none"}, "structure": {"cell": {"a": 3.861, "c": 20.11}, "sites": [["Sr", "2a", 0, 0, 0], ["Sr", "4e", 0, 0, 0.1844], ["Ti", "4e", 0, 0, 0.4024], ["O", "2b", 0, 0, 0.5], ["O", "4e", 0, 0, 0.3066], ["O", "8g", 0, 0.5, 0.0961]], "relaxed_in": "HSEsol", "starting_structure": "a measured one from the Crystallography Open Database", "before_relaxation": {"space_group": "I4/mmm", "cell": {"a": 3.899, "c": 20.4}, "sites": [["Sr", "2a", 0, 0, 0], ["Sr", "4e", 0, 0, 0.185], ["Ti", "4e", 0, 0, 0.405], ["O", "2b", 0, 0, 0.5], ["O", "4e", 0, 0, 0.31], ["O", "8g", 0, 0.5, 0.095]]}}, "measured": ["Measured at an unlisted temperature: a = 3.899 Å and c = 20.400 Å (Roczniki Chemii 33, 239, 1959; COD 1530317). The relaxed volume is 3.3% smaller. In the measured cell, the relaxed fractional coordinates put every atom within 0.07 Å of its measured place."], "notes_on_the_results": {"notes": ["Relaxed Sr₃Ti₂O₇: space group I4/mmm, 12 atoms in the primitive cell, 12.49 Å³ per atom, 5.21 g/cm³", "Neighbours: Sr1 has 12 O at 2.73 Å [SrO₁₂ cuboctahedron]. Sr2 has 9 O (1 at 2.46, 4 at 2.62 and 4 at 2.74 Å). Ti has 6 O (5 at 1.93 and 1 at 1.96 Å) [TiO₆ octahedron]. O1 has 2 Ti at 1.96 Å (180° apart) and 4 Sr at 2.73 Å. O2 has 1 Ti at 1.93 Å and 5 Sr (1 at 2.46 and 4 at 2.74 Å). O3 has 2 Ti at 1.93 Å (178° apart) and 4 Sr (2 at 2.62 and 2 at 2.73 Å). The shortest Sr–Ti distance is 3.24 Å, Sr–Sr 3.71 Å and Ti–Ti 3.86 Å.", "Formation energy: −3.326 eV per atom, from fcc Sr (space group Fm-3m, ferromagnetic in the lowest state that our search found in HSEsol, unlike the real metal), ω-Ti (space group P6/mmm, ferrimagnetic in the lowest state that our search found in HSEsol, unlike the real metal; HSEsol puts this form 27 meV per atom lower than hcp Ti) and O₂ molecules.", "Magnetism: no moments.", "r²SCAN had relaxed the crystal to 12.91 Å³ per atom.", "Band gap (HSEsol): 3.46 eV, indirect, from the zone-boundary point k = (0.5, 0.5, 0) to Γ. The least direct gap is 3.74 eV, at Γ. On this structure r²SCAN's gap is 2.43 eV, and its least direct gap is 2.68 eV. Here k is in the reciprocal axes of the conventional cell."]}, "run_times": {"this_calculation": ["r²SCAN single point, 4 runs (12 atoms): from 4 s (49 k-points) to 7 s (256 k-points) on 4 vCPUs (AMD EPYC), summing to 24 s.", "r²SCAN relaxation (12 atoms, 64 k-points, 5 steps): 7 s on 4 vCPUs (AMD EPYC).", "HSEsol relaxation (12 atoms, 49 k-points, 7 steps): 2.3 min on 16 vCPUs (Intel Xeon).", "r²SCAN single point with band energies, 2 runs (12 atoms, 72 k-points): 6 s (bands at 20 k-points) and 8 s (bands at 56 k-points) on 4 vCPUs (AMD EPYC).", "HSEsol single point with band energies (12 atoms, 72 k-points, bands at 2 k-points): 41 s on 16 vCPUs (AMD EPYC).", "Together these used 50 vCPU-minutes."]}}